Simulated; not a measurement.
{"formula": "C15H11NO3S", "space_group": "P-1", "property": "band gap", "method": {"name": "HSE06, without phonons or spin–orbit coupling, but for the values that name the coupling", "program": "dft", "known_error": ""}, "notes": ["Coordinates of k are in the reciprocal axes of the conventional cell."], "values": {"band_gap_eV": 3.05, "gap_type": "indirect", "valence_top_at": "zone-boundary point k = (0.5, 0, 0)", "conduction_bottom_at": "zone-boundary point k = (0, 0.5, −0.5)", "least_direct_gap_eV": 3.14, "least_direct_gap_at": "zone-boundary point k = (0, 0.5, −0.5)", "band_gap_with_spin_orbit_eV": 3.05}, "structure": {"cell": {"a": 8.133, "b": 8.409, "c": 11.144, "alpha": 107.06, "beta": 92.95, "gamma": 116.02}, "sites": [["C", "2i", 0.0229, 0.202, 0.3463], ["C", "2i", 0.0708, 0.2362, 0.4772], ["C", "2i", 0.1117, 0.3199, 0.8509], ["C", "2i", 0.1238, 0.4942, 0.8605], ["C", "2i", 0.1434, 0.1789, 0.2672], ["C", "2i", 0.1986, 0.7312, 0.4818], ["C", "2i", 0.2017, 0.2992, 0.9509], ["C", "2i", 0.2272, 0.644, 0.9731], ["C", "2i", 0.2338, 0.2385, 0.5267], ["C", "2i", 0.2661, 0.8425, 0.0106], ["C", "2i", 0.3069, 0.4523, 0.0641], ["C", "2i", 0.3077, 0.1837, 0.3164], ["C", "2i", 0.3169, 0.6237, 0.0731], ["C", "2i", 0.35, 0.2111, 0.4466], ["C", "2i", 0.415, 0.8083, 0.1789], ["H", "2i", 0.0319, 0.199, 0.7639], ["H", "2i", 0.0567, 0.5114, 0.7823], ["H", "2i", 0.1055, 0.8063, 0.6948], ["H", "2i", 0.1075, 0.1552, 0.1662], ["H", "2i", 0.17, 0.6251, 0.527], ["H", "2i", 0.1921, 0.163, 0.9404], ["H", "2i", 0.2548, 0.6966, 0.3971], ["H", "2i", 0.2984, 0.8706, 0.5503], ["H", "2i", 0.2669, 0.2604, 0.6276], ["H", "2i", 0.3795, 0.4373, 0.1409], ["H", "2i", 0.4742, 0.2103, 0.4851], ["O", "2i", 0.0303, 0.7293, 0.4363], ["O", "2i", 0.2179, 0.9175, 0.9491], ["O", "2i", 0.4922, 0.1505, 0.7178], ["N", "2i", 0.3772, 0.9342, 0.1363], ["S", "2i", 0.4703, 0.1704, 0.2202]], "relaxed_in": "r²SCAN+rVV10", "starting_structure": "a measured one from the Crystallography Open Database"}, "ground_state": {"method": "r²SCAN+rVV10", "program": "dft", "energy_above_hull_meV_per_atom": 243, "band_gap_eV": 2.22, "magnetic_order": "none"}, "notes_on_the_results": {"notes": ["Spin–orbit coupling doesn't change the gap in r²SCAN on this structure, and so is taken not to change HSE06's.", "The remaining notes are on the crystal's structure and ground state.", "Its volume ends 6% smaller than in the measured structure from which it began. The calculation leaves out thermal and zero-point expansion."]}, "run_times": {"this_property": ["HSE06 single point with band energies (62 atoms, 18 k-points, bands at 6 k-points): 24 s on 32 vCPUs (AMD EPYC).", "r²SCAN single point, 2 runs (62 atoms): 16 s (18 k-points) and 41 s (80 k-points) on 16 vCPUs (Intel Xeon).", "r²SCAN single point with band energies, 2 runs (62 atoms, 18 k-points): 34 s (bands at 95 k-points) and 63 s (bands at 59 k-points) on 16 vCPUs (Intel Xeon).", "r²SCAN+SOC single point with band energies (62 atoms, 18 k-points, with a search for the band edges over many further k-points): 19 s on 16 vCPUs (AMD EPYC).", "Together these used 59 vCPU-minutes.", "Of these, the runs added for a study of the band edges with spin–orbit coupling (methods run: r²SCAN, r²SCAN+SOC) used 46 vCPU-minutes.", "A calculation may also rest on runs that weren't added for it."]}}